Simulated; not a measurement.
{"formula": "Sr2MnSbO6", "space_group": "I4/m", "property": "band gap and magnetic moments under pressure", "method": {"name": "r²SCAN+U (U = 1.7 eV on Mn), from cells of slightly less and more volume with the shape and atoms relaxed, at 0 K", "program": "dft", "known_error": "In our tests of r²SCAN on nine mostly stiff crystals without moments, the gap's dE/d ln V was on average 1.0 eV from the measured one and its dE/dP 7 meV per GPa, though a soft crystal's error per GPa can be many times that, and those tests say nothing of a magnet's slopes."}, "notes": ["The slopes leave out spin–orbit coupling, which can change them.", "The remaining notes are on the crystal's structure and ground state.", "In our tests on oxides, the gap in r²SCAN with a U missed measured ones by 0.5 eV on average, and was about as often too wide as too narrow.", "r²SCAN+U can choose the wrong magnetic order, or give one to a crystal that really has none."], "values": {"gap_slope_with_pressure_meV_per_GPa": -25.1, "gap_slope_with_log_volume_eV": 3.72, "least_direct_gap_slope_with_log_volume_eV": 2.93, "log_moment_slope_with_log_volume": 0.18, "hydrostatic_bulk_modulus_GPa": 148}, "structure": {"cell": {"a": 5.459, "c": 8.385}, "sites": [["Sr", "4d", 0, 0.5, 0.25], ["Mn", "2a", 0, 0, 0], ["Sb", "2b", 0, 0, 0.5], ["O", "4e", 0, 0, 0.2665], ["O", "8h", 0.1999, 0.2915, 0]], "relaxed_in": "r²SCAN+U (U = 1.7 eV on Mn)", "starting_structure": "a calculated one from the Materials Project"}, "ground_state": {"method": "r²SCAN+U", "program": "dft", "energy_above_hull_meV_per_atom": 0, "band_gap_eV": 0.81, "band_gap_with_spin_orbit_eV": 0.81, "magnetic_order": "ferromagnetic"}, "notes_on_the_results": {"notes": ["With 2% less and more volume (steps of 0.02 in ln V), and the shape and atoms relaxed, in the same magnetic order, the pressure changes by +3.13 and −2.80 GPa, which is a bulk modulus of 148 GPa. Each 1% of volume changes a by 0.26% and c by 0.47%.", "The r²SCAN+U gap changes by −75 meV when squeezed and by +74 meV when stretched, so dE/d ln V is 3.72 eV and dE/dP is −25.1 meV per GPa.", "The least direct gap changes by −60 meV when squeezed and by +57 meV when stretched, so its dE/d ln V is 2.93 eV and its dE/dP is −19.8 meV per GPa.", "The integral of the spin density's size, which is 0.42 μB per atom, changes by −0.35% when squeezed and by +0.38% when stretched, so d ln m/d ln V is 0.18. The net moment doesn't change.", "The remaining notes are on the crystal's structure and ground state.", "The gap depends on the magnetic order: on the k-points of the final runs in r²SCAN+U, an order with opposed spins at +8.4 meV per Mn has a gap about 0.5 eV wider than the given order's."]}, "run_times": {"this_property": ["r²SCAN+U relaxation in a fixed cell, 5 runs (10 atoms, 300 k-points, spin-polarised): from 11 s (1 step) to 21 s (5 steps) on 16 vCPUs (AMD EPYC), summing to 75 s.", "r²SCAN+U single point with band energies, 3 runs (10 atoms, 300 k-points, bands at 35 k-points, spin-polarised): 10 s each on 16 vCPUs (AMD EPYC), summing to 30 s.", "Together these used 28 vCPU-minutes."]}}